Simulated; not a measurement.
{"formula": "C30H18N6O4S12", "space_group": "P-1", "property": "Bader charges", "method": {"name": "r²SCAN+rVV10, with Bader's analysis of the density", "program": "our DFT code", "known_error": "In our tests on over 100 crystals, our DFT code's and VASP's mean charges of an element differed by 0.01 e in the median, and by about 0.3 e at most, in perchlorates, where our DFT code's match a calculation with all the electrons."}, "notes": ["Sites are numbered by element in the order of the structure's list, and are given only where an element's atoms differ by 0.05 e or more.", "A Bader charge is not an oxidation state: in a salt it's usually smaller, and in an alloy it also counts how the atoms share the space.", "Our own script averages the atoms' charges, and gives any maximum of the density on a bond between two like atoms of a non-metal or metalloid to those atoms."], "caution": "The crystal's structure or ground state is in some doubt; see the notes after the results.", "structure": {"cell": {"a": 9.623, "b": 10.22, "c": 10.485, "alpha": 93.12, "beta": 114.59, "gamma": 110.49}, "sites": [["C", "2i", 0.0387, 0.1809, 0.1412], ["C", "2i", 0.0609, 0.8443, 0.6624], ["C", "2i", 0.1364, 0.2083, 0.0744], ["C", "2i", 0.1577, 0.5352, 0.8392], ["C", "2i", 0.2026, 0.8908, 0.7897], ["C", "2i", 0.2129, 0.5665, 0.9843], ["C", "2i", 0.2496, 0.9557, 0.5298], ["C", "2i", 0.2575, 0.2556, 0.897], ["C", "2i", 0.3587, 0.6859, 0.3575], ["C", "2i", 0.3725, 0.528, 0.5238], ["C", "2i", 0.383, 0.9169, 0.6388], ["C", "2i", 0.394, 0.2967, 0.0278], ["C", "2i", 0.4271, 0.593, 0.4272], ["C", "2i", 0.4354, 0.6407, 0.9467], ["C", "2i", 0.4484, 0.4278, 0.5996], ["H", "2i", 0.0333, 0.483, 0.7498], ["H", "2i", 0.1474, 0.5505, 0.0478], ["H", "2i", 0.2516, 0.9445, 0.4265], ["H", "2i", 0.2624, 0.2673, 0.7967], ["H", "2i", 0.2671, 0.0652, 0.5659], ["H", "2i", 0.292, 0.5634, 0.7169], ["H", "2i", 0.3555, 0.8038, 0.6069], ["H", "2i", 0.4633, 0.6597, 0.1579], ["H", "2i", 0.5063, 0.9839, 0.6502], ["O", "2i", 0.2693, 0.5515, 0.5524], ["O", "2i", 0.3953, 0.368, 0.6803], ["N", "2i", 0.3031, 0.7616, 0.2967], ["N", "2i", 0.297, 0.5817, 0.8183], ["N", "2i", 0.3842, 0.632, 0.0485], ["S", "2i", 0.0404, 0.8313, 0.4881], ["S", "2i", 0.0627, 0.1822, 0.8873], ["S", "2i", 0.1275, 0.2024, 0.3283], ["S", "2i", 0.18, 0.8918, 0.9479], ["S", "2i", 0.3538, 0.2621, 0.1742], ["S", "2i", 0.41, 0.9575, 0.8201]], "relaxed_in": "r²SCAN+rVV10", "starting_structure": "a measured one from the Crystallography Open Database"}, "values": {"mean_charges_e": {"C": 0.21, "H": 0.21, "O": -1.22, "N": -1.33, "S": 0.22}, "charges_of_unlike_sites_e": {"C1": -0.3, "C2": -0.29, "C3": -0.29, "C4": 0.44, "C5": -0.3, "C6": 0.44, "C7": -0.09, "C8": -0.2, "C9": 0.9, "C10": 0.95, "C11": -0.1, "C12": -0.11, "C13": 0.06, "C14": 1.09, "C15": 0.94, "H1": 0.15, "H2": 0.13, "H3": 0.09, "H4": 0.18, "H5": 0.07, "H6": 0.57, "H7": 0.09, "H8": 0.54, "H9": 0.09, "S1": 0.15, "S2": 0.33, "S3": 0.24, "S4": 0.27, "S5": 0.21, "S6": 0.14}, "mean_basin_volumes_Å3": {"C": 9.5, "H": 5.4, "O": 16.9, "N": 16.6, "S": 24.2}}, "ground_state": {"method": "r²SCAN+rVV10", "program": "our DFT code", "energy_above_hull_meV_per_atom": 295, "magnetic_order": "none"}, "notes_on_the_results": {"notes": ["The remaining notes are on the crystal's structure and ground state.", "In r²SCAN+rVV10, a gap as narrow as this crystal's is often half the real one, or less."]}, "run_times": {"this_property": ["Our DFT code, r²SCAN+rVV10 single point with Bader charges (70 atoms, 48 k-points): 86 s on 16 vCPUs (Intel Xeon)."]}}